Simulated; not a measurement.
{"formula": "Ag5Cl5F2", "space_group": "C2/m", "property": "relaxed structure and formation energy", "method": {"name": "r²SCAN", "program": "dft", "known_error": "On oxides and halides in our tests, it missed measured formation enthalpies by 0.07 eV per atom and volumes by 1% on average. Its competing phases and elements may have used any of our builds. Put on one zero, their energies agreed within 0.13 meV per atom in nine of ten, but about one magnetic run in fifty ended in another state."}, "notes": ["The hull is built from a list of measured and predicted phases of these elements, in the same method. Most of those were relaxed by a learned potential and then loosely by DFT, which in a few left the potential's cell as it was.", "In our tests the cohesive energies of 22 transition metals missed by 0.4 eV per atom on average, and a compound carries its elements' errors in proportion.", "The states at the Fermi level are averaged over about 0.1 eV.", "A label such as Ag1 counts that element's sites, in the structure's order.", "The formation energy is relative to fcc Ag, Cl₂ molecules and F₂ molecules.", "Our list of phases has no other structure of this formula, so none was compared.", "Without a U, r²SCAN can turn an insulating oxide or halide with moments into a metal.", "r²SCAN can give a metal moments that are too large, or that the real one lacks, and can choose the wrong order."], "structure": {"cell": {"a": 12.761, "b": 3.653, "c": 10.675, "beta": 85.82}, "sites": [["Ag", "2a", 0, 0, 0], ["Ag", "4i", 0.118, 0, 0.6028], ["Ag", "4i", 0.3754, 0, 0.7462], ["Cl", "2d", 0, 0.5, 0.5], ["Cl", "4i", 0.2501, 0, 0.3388], ["Cl", "4i", 0.3665, 0, 1.0043], ["F", "4i", 0.0173, 0, 0.2348]], "relaxed_in": "r²SCAN", "before_relaxation": {"source": "a calculated one from the Alexandria database", "space_group": "C2/m", "cell": {"a": 13.153, "b": 3.682, "c": 11.301, "beta": 90.45}, "sites": [["Ag", "2a", 0, 0, 0], ["Ag", "4i", 0.1083, 0, 0.6173], ["Ag", "4i", 0.3712, 0, 0.7417], ["Cl", "2d", 0, 0.5, 0.5], ["Cl", "4i", 0.2594, 0, 0.3284], ["Cl", "4i", 0.3704, 0, 0.9913], ["F", "4i", 0.0236, 0, 0.2382]]}}, "values": {"formation_energy_eV_per_atom": -0.784, "energy_above_hull_meV_per_atom": 21, "cohesive_energy_eV_per_atom": 2.67, "band_gap_eV": 0.0, "states_at_fermi_level_per_eV_per_atom": 0.37, "unenhanced_sommerfeld_coefficient_mJ_per_K2_per_mol_of_atoms": 0.87, "density_g_per_cm3": 5.05, "volume_Å3_per_atom": 20.68, "magnetic_order": "antiferromagnetic", "kind_of_order_is_decided_in_this_method": true, "net_moment_μB_per_formula_unit": 0.0, "dimensions_of_bonding": 3, "is_polar": false, "nearest_neighbours_Å": {"Ag–F": 2.3, "Ag–Cl": 2.5}, "neighbours": {"Ag1": "4 Cl at 2.50 Å and 2 F at 2.53 Å [AgCl₄F₂ octahedron, angles 85 to 95°]", "Ag2": "1 F at 2.36 Å and 5 Cl (2 at 2.59, 2 at 2.66 and 1 at 3.18 Å) [AgFCl₅ octahedron, uneven bonds, angles 84 to 106°]", "Ag3": "2 F at 2.30 Å (105° apart) and 4 Cl (2 at 2.63, 1 at 2.75 and 1 at 2.97 Å) [AgF₂Cl₄ octahedron, uneven bonds, angles 78 to 111°]", "Cl1": "6 Ag (4 at 2.66 and 2 at 2.97 Å)", "Cl2": "5 Ag (2 at 2.59, 2 at 2.63 and 1 at 3.18 Å)", "Cl3": "3 Ag (2 at 2.50 and 1 at 2.75 Å)", "F": "4 Ag (2 at 2.30, 1 at 2.36 and 1 at 2.53 Å)"}, "shortest_distances_of_other_pairs_Å": {"Ag–Ag": 3.65}, "lowest_mixture_of_other_formulas": [{"formula": "Ag3Cl4", "space_group": "P-1", "share_of_atoms": 0.486, "formation_energy_eV_per_atom": -0.626, "structure_is_by_analogy": true}, {"formula": "Ag5Cl5F", "space_group": "C2/m", "share_of_atoms": 0.306, "formation_energy_eV_per_atom": -0.732, "structure_is_from": "Alexandria"}, {"formula": "AgF2", "space_group": "Pbca", "share_of_atoms": 0.208, "formation_energy_eV_per_atom": -1.328, "structure_is_from": "the Materials Project"}], "energy_above_that_mixture_meV_per_atom": 21}, "notes_on_the_results": {"notes": ["DFT reaches this structure both by itself and after a learned potential has taken the relaxation's first steps. No distortion of lower symmetry was looked for, except any that an order of spins or orbitals brings, so the crystal may be unstable against one.", "Through its 4 Cl and 2 F, Ag1 shares edges with 6 Ag, and corners with 2 Ag (Ag–F–Ag 128°). Through its 5 Cl and 1 F, Ag2 shares edges with 10 Ag, and corners with 5 Ag (Ag–F/Cl–Ag 128 to 180°). Through its 4 Cl and 2 F, Ag3 shares edges with 9 Ag, and corners with 3 Ag (Ag–Cl–Ag 174 to 180°)."]}, "run_times": {"relaxation_and_ground_state": ["The learned potential PET-MAD, first guess at the structure, which DFT may not use (12 atoms): 15 s on 4 vCPUs (AMD EPYC).", "r²SCAN single point, 2 runs (spin-polarised): 6 s (12 atoms, 40 k-points) and 78 s (48 atoms, 36 k-points, light settings) on 16 vCPUs (Intel Xeon).", "r²SCAN single point, 23 runs: from 14 s (12 atoms, 80 k-points, spin-polarised, light settings) to 7.7 min (48 atoms, 30 k-points, spin-polarised, light settings) on 4 vCPUs, summing to 26 min.", "r²SCAN single point (24 atoms, 48 k-points, spin-polarised, light settings): 3 s on one H100 GPU.", "r²SCAN relaxation (12 atoms, 180 k-points, spin-polarised, 9 steps): 6 s on one H100 GPU.", "r²SCAN relaxation (12 atoms, 80 k-points, spin-polarised, 5 steps): 13 s on 16 vCPUs (AMD EPYC).", "r²SCAN relaxation (12 atoms, 80 k-points, spin-polarised, 2 steps): 20 s on 4 vCPUs (AMD EPYC 9R45).", "r²SCAN single point with band energies (24 atoms, 200 k-points, bands at 143 k-points, spin-polarised): 5 s on one H100 GPU.", "Together these used 2.2 vCPU-hours and 14 s of an H100."]}}